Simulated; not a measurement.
{"material": "amorphous SiO₂/largely crystalline HfO₂ with an oxide layer of Lu, at 3.6×10¹⁴ cations/cm²", "family": "thinner and thicker dipole layers between amorphous silica and largely crystalline hafnia", "design": {"dopant": "Lu", "codopant": null, "share": 50, "cations": 4}, "added_cations_1e14_per_cm2": {"Lu": 3.63}, "method": "Learned potentials made this structure. NEP89 quenched the two films, and PET-MAD relaxed them, and then, with every mass set to 25 u, melted the middle of the stack at 5000 K, held it at 3200 K for 4.5 ps, cooled it to 1400 K in 9 ps and then to 100 K, and relaxed it. r²SCAN at 500 eV (PAW, Γ point, dipole correction) then relaxed it for up to 12 steps, towards 0.12 eV/Å. Atoms tagged 0 stayed where the potentials put them, and those tagged 2 moved as one body. The undoped stacks' and crystalline oxides' values were calculated beforehand in the DFT code, with the same PAW files. A threshold shift is the vacuum step of a blank, which is the same stack with a layer of HfO₂, less this stack's. The blank's layer has as many cations as this one. What HSE06 adds to the blank is taken from a blank with eight. No cell was tested for whether bonds still join the silica to the hafnia.", "check_against_measurements": "At this dose the method failed its check. With La, Al and Y, mean shifts from the blank were 0.165 V off, where predicting no shift gives 0.166, though the three came out in the measured order. From the stack with no layer, which wasn't the check's zero, they were 0.05 V off. The measured values were interpolated or scaled from other doses, and the other elements and quantities are unchecked at this one. No measured shift was compared for Lu.", "limits": "There is no silicon channel, gate metal or fixed charge, and the layer was put at the interface by hand. The potentials have no explicit long-range electrostatics. PET-MAD's energies favour large dipoles more than r²SCAN's do, so it probably exaggerates differences between layers. The slab's free faces can set its gap. The melt's height is fixed by an assumed volume for each oxide, which the added thickness mostly repeats.", "note": "This is one small glass. Its step scatters from glass to glass by 0.6 to 1.2 V, depending on the layer, so only the mean of many is a prediction. A state's shares are as the DFT code divides it among the atoms, and another division would give other shares.", "zero_of_the_shifts": "The blank only adds HfO₂ to HfO₂, which should shift nothing, yet its vacuum step lies 0.21 ± 0.05 V from that of the stack with no layer, for an unknown cause. So the zero of these shifts is unsure by about that much, and those from the blank were mostly more negative than the measured ones. This layer's mean shift is negative from the blank and positive from the stack with no layer, so the calculation doesn't show which way it moves a threshold.", "threshold_shift_of_all_cells_V": {"mean": -0.047, "standard_error": 0.087, "cells": 128, "mean_from_the_stack_with_no_layer": 0.166}, "r2SCAN": {"vacuum_step_hafnia_less_silica_eV": -1.973, "slab_gap_eV": 3.87, "highest_filled_state_shares": {"Si": 0.03, "O": 0.92, "Hf": 0.0, "Lu": 0.05}, "lowest_empty_state_shares": {"Si": 0.0, "O": 0.39, "Hf": 0.61, "Lu": 0.0}, "threshold_shift_V": 0.639, "largest_force_left_eV_per_angstrom": 0.113, "dopants": {"Lu": {"effective_coordination_number": 4.95, "oxygen_bond_angstrom": 2.202, "share_of_its_oxygens_on_Si": 0.59, "share_of_its_oxygens_on_Hf": 0.53}}, "Si_O_Si_bridges": 39, "oxygens_on_one_Si": 18, "O_O_bonds": 0}, "structure_from_the_learned_potentials": {"cell_angstrom": [10.5, 10.5, 28.0], "elements": "Si O O Si Si O O O O Si O O O Si O Si O Si O O O O Si O Si Si Si Si O O Si O O O Si Si Si Si O O O O Si O O O Si O O O O O O O O Si O O O O O O O O O Si O Si O Si O Si O O O Hf O O Hf O Hf Hf Hf O O Hf Hf O Hf O O O Hf O Hf O O O O O Hf Hf O O Hf O Hf O O O O O O Hf Hf O O Hf O O O O O Hf O Hf O O O Hf O Hf O O O Hf Hf O O Hf O O O O Lu O Lu Lu O O Lu O O O", "tags": "0111101011101010110111000111001100110100100001010011111111011110001000012122112121212112222112111121222122111121111221221211222222122112121121211111111111", "positions_angstrom": [[6.169, 8.598, 8.504], [1.182, 10.162, 11.018], [9.715, 3.14, 9.712], [10.091, 9.934, 10.778], [6.312, 4.652, 11.432], [3.147, 6.063, 6.745], [2.628, 5.097, 10.914], [7.966, 6.501, 6.002], [5.46, 8.025, 9.829], [6.258, 8.299, 17.614], [8.453, 3.711, 18.879], [3.481, 0.656, 8.165], [3.501, 3.526, 17.058], [1.668, 5.991, 7.435], [6.311, 8.749, 12.166], [1.436, 3.488, 6.136], [4.272, 1.199, 16.664], [1.62, 1.938, 14.353], [7.749, 8.847, 8.696], [2.314, 6.786, 13.743], [5.261, 0.96, 10.199], [1.369, 7.333, 11.472], [9.06, 3.06, 6.482], [9.16, 4.525, 7.126], [2.323, 1.757, 8.353], [9.339, 4.194, 10.853], [4.2, 2.596, 15.877], [1.432, 6.107, 10.418], [2.502, 4.258, 5.123], [5.231, 5.897, 5.345], [8.773, 7.843, 9.405], [9.427, 3.489, 12.326], [0.892, 1.212, 8.874], [1.892, 6.64, 8.915], [6.344, 7.566, 11.092], [9.586, 3.293, 13.909], [6.396, 6.218, 6.489], [1.97, 10.271, 12.415], [6.425, 4.864, 7.426], [9.197, 1.808, 7.515], [7.936, 7.32, 10.722], [5.918, 7.503, 7.345], [6.14, 3.351, 6.849], [2.119, 2.193, 6.8], [5.834, 2.175, 7.919], [2.924, 2.884, 9.416], [3.899, 4.96, 5.772], [1.297, 9.152, 13.476], [10.445, 3.09, 5.541], [4.702, 3.563, 6.1], [1.509, 1.22, 12.945], [3.54, 10.11, 12.434], [10.465, 5.366, 10.622], [9.188, 9.446, 15.253], [5.805, 6.191, 11.684], [3.552, 3.691, 10.694], [5.149, 4.04, 10.459], [9.258, 0.595, 9.974], [7.493, 2.953, 5.967], [10.058, 7.131, 13.501], [7.77, 4.591, 10.689], [10.095, 8.611, 9.827], [3.466, 3.136, 12.182], [9.209, 6.753, 8.333], [0.376, 6.528, 6.515], [5.028, 0.92, 8.583], [9.3, 9.684, 12.124], [9.854, 1.72, 8.998], [5.696, 10.062, 8.083], [9.309, 6.097, 6.885], [1.32, 4.409, 7.496], [1.055, 7.563, 13.057], [7.367, 10.153, 21.059], [7.46, 6.813, 14.615], [2.113, 2.418, 22.825], [5.617, 3.789, 21.35], [6.873, 0.077, 13.912], [0.248, 10.058, 17.726], [3.869, 6.373, 22.452], [2.787, 9.147, 16.31], [2.117, 3.788, 21.352], [0.752, 9.558, 15.932], [9.116, 9.039, 21.352], [5.786, 3.433, 19.155], [5.62, 5.228, 22.876], [7.148, 1.708, 18.939], [1.546, 4.471, 17.415], [7.365, 7.627, 20.868], [0.369, 6.374, 22.452], [0.364, 7.626, 20.868], [9.117, 7.669, 22.825], [2.531, 6.248, 17.761], [3.886, 7.144, 18.898], [5.618, 10.478, 22.875], [8.938, 3.481, 16.775], [8.995, 2.077, 14.835], [10.137, 5.158, 17.104], [7.428, 7.209, 17.856], [2.114, 7.668, 22.827], [4.794, 7.661, 17.019], [2.116, 9.038, 21.354], [7.368, 6.374, 22.451], [3.862, 7.626, 20.869], [6.721, 9.614, 16.808], [0.367, 1.125, 22.45], [0.367, 10.152, 21.062], [0.338, 1.153, 18.842], [5.302, 0.876, 18.937], [0.227, 2.671, 17.522], [4.498, 5.801, 14.777], [0.363, 2.376, 20.866], [7.627, 1.872, 17.004], [2.679, 8.842, 19.105], [7.795, 0.372, 15.557], [7.092, 5.317, 18.644], [9.117, 10.477, 22.876], [3.86, 2.376, 20.866], [6.358, 5.078, 14.756], [0.368, 4.903, 21.062], [2.118, 10.477, 22.876], [8.935, 0.848, 19.268], [5.614, 2.419, 22.821], [2.258, 3.724, 19.244], [2.866, 6.988, 15.787], [2.12, 5.226, 22.877], [3.867, 1.125, 22.45], [9.114, 2.419, 22.821], [3.867, 4.902, 21.062], [5.614, 7.669, 22.824], [9.117, 3.79, 21.35], [2.507, 0.968, 18.718], [7.368, 1.126, 22.448], [3.866, 10.152, 21.062], [0.719, 3.298, 14.153], [3.088, 2.6, 14.663], [5.616, 9.04, 21.351], [3.921, 2.479, 18.768], [7.362, 2.378, 20.865], [5.537, 3.213, 15.312], [3.753, 10.063, 17.916], [9.118, 5.228, 22.876], [2.048, 5.071, 15.58], [7.368, 4.905, 21.06], [5.368, 5.924, 19.217], [9.436, 6.547, 15.524], [8.957, 4.512, 14.797], [8.141, 8.602, 13.391], [2.99, 4.68, 13.622], [7.244, 4.766, 16.727], [6.448, 4.145, 12.96], [5.438, 0.218, 12.113], [1.207, 0.959, 15.51], [5.431, 8.783, 19.016], [0.844, 7.538, 15.88]]}, "structure_after_r2SCAN": {"cell_angstrom": [10.5, 10.5, 28.0], "elements": "Si O O Si Si O O O O Si O O O Si O Si O Si O O O O Si O Si Si Si Si O O Si O O O Si Si Si Si O O O O Si O O O Si O O O O O O O O Si O O O O O O O O O Si O Si O Si O Si O O O Hf O O Hf O Hf Hf Hf O O Hf Hf O Hf O O O Hf O Hf O O O O O Hf Hf O O Hf O Hf O O O O O O Hf Hf O O Hf O O O O O Hf O Hf O O O Hf O Hf O O O Hf Hf O O Hf O O O O Lu O Lu Lu O O Lu O O O", "tags": "0111101011101010110111000111001100110100100001010011111111011110001000012122112121212112222112111121222122111121111221221211222222122112121121211111111111", "positions_angstrom": [[6.169, 8.598, 8.504], [1.27, 10.121, 10.968], [9.72, 3.15, 9.688], [10.165, 9.929, 10.759], [6.338, 4.666, 11.412], [3.147, 6.063, 6.745], [2.637, 5.086, 10.918], [7.966, 6.501, 6.002], [5.49, 8.03, 9.846], [6.431, 8.263, 17.562], [8.622, 3.654, 18.844], [3.481, 0.656, 8.165], [3.658, 3.511, 17.028], [1.668, 5.991, 7.435], [6.404, 8.754, 12.172], [1.436, 3.488, 6.136], [4.395, 1.178, 16.637], [1.782, 1.898, 14.274], [7.749, 8.847, 8.696], [2.37, 6.76, 13.732], [5.273, 0.974, 10.194], [1.394, 7.327, 11.466], [9.06, 3.06, 6.482], [9.16, 4.525, 7.126], [2.323, 1.757, 8.353], [9.361, 4.207, 10.826], [4.335, 2.577, 15.846], [1.448, 6.104, 10.413], [2.502, 4.258, 5.123], [5.231, 5.897, 5.345], [8.796, 7.86, 9.391], [9.479, 3.51, 12.302], [0.892, 1.212, 8.874], [1.892, 6.64, 8.915], [6.397, 7.576, 11.093], [9.748, 3.284, 13.862], [6.396, 6.218, 6.489], [2.082, 10.202, 12.353], [6.425, 4.864, 7.426], [9.197, 1.808, 7.515], [7.988, 7.331, 10.725], [5.918, 7.503, 7.345], [6.14, 3.351, 6.849], [2.119, 2.193, 6.8], [5.834, 2.175, 7.919], [2.938, 2.896, 9.398], [3.899, 4.96, 5.772], [1.401, 9.133, 13.458], [10.445, 3.09, 5.541], [4.702, 3.563, 6.1], [1.7, 1.174, 12.872], [3.65, 9.988, 12.36], [10.479, 5.38, 10.604], [9.323, 9.419, 15.232], [5.848, 6.205, 11.687], [3.581, 3.697, 10.669], [5.17, 4.077, 10.43], [9.292, 0.602, 10.009], [7.493, 2.953, 5.967], [10.131, 7.134, 13.534], [7.793, 4.605, 10.672], [10.123, 8.634, 9.778], [3.528, 3.126, 12.152], [9.209, 6.753, 8.333], [0.376, 6.528, 6.515], [5.028, 0.92, 8.583], [9.427, 9.664, 12.132], [9.854, 1.72, 8.998], [5.696, 10.062, 8.083], [9.309, 6.097, 6.885], [1.32, 4.409, 7.496], [1.116, 7.548, 13.053], [7.559, 10.096, 21.02], [7.553, 6.752, 14.6], [2.306, 2.361, 22.786], [5.81, 3.732, 21.311], [6.998, 0.066, 13.904], [0.427, 10.057, 17.68], [4.061, 6.316, 22.414], [2.936, 9.104, 16.264], [2.309, 3.731, 21.313], [0.893, 9.54, 15.884], [9.309, 8.982, 21.313], [5.973, 3.398, 19.12], [5.812, 5.17, 22.837], [7.346, 1.656, 18.898], [1.678, 4.468, 17.414], [7.558, 7.57, 20.829], [0.561, 6.317, 22.414], [0.556, 7.569, 20.829], [9.309, 7.612, 22.787], [2.692, 6.225, 17.735], [4.086, 7.094, 18.855], [5.811, 10.42, 22.836], [9.113, 3.454, 16.733], [9.156, 2.055, 14.766], [10.26, 5.156, 17.167], [7.608, 7.167, 17.777], [2.306, 7.61, 22.789], [4.963, 7.627, 16.983], [2.308, 8.981, 21.315], [7.561, 6.317, 22.413], [4.054, 7.569, 20.83], [6.878, 9.593, 16.776], [0.56, 1.068, 22.411], [0.559, 10.095, 21.023], [0.534, 1.143, 18.793], [5.485, 0.844, 18.886], [0.399, 2.646, 17.466], [4.565, 5.756, 14.765], [0.556, 2.319, 20.827], [7.83, 1.837, 16.972], [2.874, 8.792, 19.072], [7.959, 0.36, 15.511], [7.273, 5.26, 18.599], [9.309, 10.42, 22.837], [4.053, 2.319, 20.828], [6.418, 5.059, 14.734], [0.561, 4.846, 21.024], [2.31, 10.419, 22.837], [9.138, 0.81, 19.251], [5.807, 2.362, 22.782], [2.431, 3.668, 19.218], [2.971, 6.966, 15.768], [2.312, 5.169, 22.838], [4.06, 1.068, 22.412], [9.307, 2.362, 22.783], [4.06, 4.845, 21.023], [5.807, 7.612, 22.785], [9.31, 3.733, 21.311], [2.686, 0.925, 18.701], [7.56, 1.068, 22.41], [4.059, 10.095, 21.023], [0.894, 3.26, 14.02], [3.236, 2.568, 14.627], [5.809, 8.983, 21.312], [4.1, 2.443, 18.724], [7.555, 2.321, 20.826], [5.695, 3.163, 15.304], [3.925, 10.02, 17.873], [9.311, 5.17, 22.837], [2.115, 5.028, 15.574], [7.56, 4.848, 21.021], [5.567, 5.887, 19.198], [9.521, 6.547, 15.598], [9.209, 4.498, 14.808], [8.254, 8.55, 13.375], [3.015, 4.66, 13.584], [7.393, 4.723, 16.681], [6.491, 4.142, 12.934], [5.527, 0.222, 12.108], [1.337, 0.938, 15.435], [5.627, 8.729, 18.983], [0.954, 7.516, 15.888]]}, "run_times": ["melt and quench of 2 cells with the learned potential PET-MAD, 64 runs (154 atoms): 1,735 to 4,875 s each on 4 vCPUs (AMD EPYC, Intel Xeon).", "r²SCAN relaxation, 128 runs (154 atoms): 93 to 988 s each on 16 vCPUs (AMD EPYC, Intel Xeon).", "HSE06 single point, 4 runs (154 atoms): 385 to 633 s each on 16 vCPUs (AMD EPYC, Intel Xeon)."]}